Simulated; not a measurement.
{"formula": "CuScTe2", "space_group": "P3m1", "property": "orbital make-up of the electronic states", "method": {"name": "r²SCAN+rVV10, with Löwdin's projections of the states", "program": "our DFT code", "known_error": "In our tests on 61 crystals, our DFT code and VASP agreed within 0.05 eV on a centre and 1 point on a share nine times in ten, but another choice of orbitals often changes a share by 10 to 60% of itself, and typically moves a centre by 0.1 eV, or by 0.3 for an early metal's d and 0.7 for a metal's p."}, "notes": ["Our DFT code projects the states on free atoms' orbitals, made orthogonal by Löwdin's method, and our own script averages over energy, so counts and shares are approximate.", "A shell's centre is the mean energy of the middle 80% of its filled states, over all its element's atoms, and its marks are the means around their 10% and 90% points. Its count includes its share of the bonds, so a formally empty shell has one too.", "Energies are from the valence-band top, and states are counted down to −12 eV, or −17 for Sc 3d, Te 5s and Te 5p. A shell may have gaps between its marks, so its centre is a mean and needn't be a level. Weight in a distant band can pull a mark far out, and the centre too.", "The shares of the highest filled and the lowest empty state are means over any states that are degenerate with them. Those within 0.3 eV can differ, since a flatter band nearby can outweigh that state.", "The rest of the states lies in shells that aren't named, such as most elements' outer s, or in no orbital, as between the atoms. Most metals' empty p shells aren't projected on, so their neighbours' counts and shares take in part of that weight.", "The d shell of Sc is wide enough to take in part of the neighbours' states, so its weight in the filled states can be too high.", "These states are calculated without spin–orbit coupling, which would split Te 5p, and could mix or swap the make-up of the band edges.", "The remaining notes are on the crystal's structure and ground state.", "r²SCAN+rVV10 puts Cu's and Ag's filled d levels too high, so such a compound's gap is typically 0.6 to 1.1 eV too narrow, and can close.", "With spin–orbit coupling a gap in r²SCAN+rVV10 is usually too narrow, so it needn't be nearer the real one than the gap without."], "caution": "The crystal's structure or ground state is in some doubt; see the notes after the results.", "structure": {"cell": {"a": 4.19, "c": 6.726}, "sites": [["Cu", "1a", 0, 0, 0], ["Sc", "1b", "1/3", "2/3", 0.3848], ["Te", "1a", 0, 0, 0.62], ["Te", "1c", "2/3", "1/3", 0.1218]], "relaxed_in": "r²SCAN+rVV10", "starting_structure": "a calculated one from the Open Quantum Materials Database"}, "values": {"filled_shells": {"Cu 3d": {"electrons_per_atom": 9.8, "centre_eV": -2.9, "lower_mark_eV": -4.2, "upper_mark_eV": -1.7}, "Sc 3d": {"electrons_per_atom": 1.7, "centre_eV": -2.8, "lower_mark_eV": null, "upper_mark_eV": -1.3}, "Te 5s": {"electrons_per_atom": 1.8, "centre_eV": -11.76, "lower_mark_eV": -12.6, "upper_mark_eV": -9.7}, "Te 5p": {"electrons_per_atom": 4.7, "centre_eV": -3.35, "lower_mark_eV": -5.5, "upper_mark_eV": -1.3}}, "shares_within_0.3_eV_of_the_valence_band_top_percent": {"Te 5p": 70, "Cu 3d": 20, "Sc 3d": 7, "the rest": 2}, "shares_within_0.3_eV_of_the_conduction_band_bottom_percent": {"Sc 3d": 78, "Te 5p": 7, "Cu 3d": 4, "Te 5s": 1, "the rest": 10}, "shares_of_the_highest_filled_state_percent": {"Te 5p": 75, "Cu 3d": 16, "Sc 3d": 4, "the rest": 4}, "shares_of_the_lowest_empty_state_percent": {"Sc 3d": 84, "Te 5p": 4, "Cu 3d": 3, "the rest": 9}}, "ground_state": {"method": "r²SCAN+rVV10", "program": "our DFT code", "energy_above_hull_meV_per_atom": 36, "magnetic_order": "none"}, "notes_on_the_results": {"notes": ["Part of Sc 3d lies far down, among the s bands, which pull its lower mark down to −7.5 eV, so that isn't given as a value.", "The remaining notes are on the crystal's structure and ground state.", "Another structure of this formula, one built by analogy with a form of AgScS₂, in space group R3m, lies 28 meV per atom below the crystal."]}, "run_times": {"this_property": ["Our DFT code, r²SCAN+rVV10 single point with density of states (4 atoms, 320 k-points, 2,025-point k-mesh for the density of states): 41 s on 4 vCPUs (AMD EPYC)."]}}